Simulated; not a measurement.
{"formula": "MnRu3Al4", "space_group": "I4/mmm", "property": "orbital make-up of the electronic states", "method": {"name": "r²SCAN, with Löwdin's projections of the states", "program": "our DFT code", "known_error": "In our tests on 61 crystals, our DFT code and VASP agreed within 0.05 eV on a centre and 1 point on a share nine times in ten, but another choice of orbitals often changes a share by 10 to 60% of itself, and typically moves a centre by 0.1 eV, or by 0.3 for an early metal's d and 0.7 for a metal's p."}, "notes": ["Our DFT code projects the states on free atoms' orbitals, made orthogonal by Löwdin's method, and our own script averages over energy, so counts and shares are approximate.", "A shell's centre is the mean energy of the middle 80% of its filled states, over all its element's atoms, and its marks are the means around their 10% and 90% points. Its count includes its share of the bonds, so a formally empty shell has one too.", "Energies are from the Fermi level, and states are counted down to −12 eV, or −17 for Al 3p. A shell may have gaps between its marks, so its centre is a mean and needn't be a level. Weight in a distant band can pull a mark far out, and the centre too.", "Densities of states are of both spins, and are converged to about 5%, except beside narrow peaks and in dips. Those at the Fermi level are averaged over about 0.1 eV, so beside a steep edge they take in its tail.", "The rest of the states lies in shells that aren't named, such as most elements' outer s, or in no orbital, as between the atoms. Most metals' empty p shells aren't projected on, so their neighbours' counts and shares take in part of that weight.", "The remaining notes are on the crystal's structure and ground state.", "r²SCAN can give a metal moments that are too large, or that the real one lacks, and can choose the wrong order."], "structure": {"cell": {"a": 4.246, "c": 11.934}, "sites": [["Mn", "2a", 0, 0, 0], ["Ru", "2b", 0, 0, 0.5], ["Ru", "4e", 0, 0, 0.2455], ["Al", "8g", 0, 0.5, 0.1319]], "relaxed_in": "r²SCAN", "starting_structure": "a calculated one from the Alexandria database"}, "values": {"filled_shells": {"Mn 3d": {"electrons_per_atom": 5.6, "centre_eV": -3.06, "lower_mark_eV": -4.8, "upper_mark_eV": -1.3}, "Ru 4d": {"electrons_per_atom": 7.7, "centre_eV": -2.31, "lower_mark_eV": -5.0, "upper_mark_eV": -0.8}, "Al 3p": {"electrons_per_atom": 2.1, "centre_eV": -3.89, "lower_mark_eV": -7.3, "upper_mark_eV": -1.1}}, "states_at_the_fermi_level_per_eV_per_atom": 0.28, "mean_states_per_eV_per_atom_in_ranges_from_the_fermi_level": {"−1.5 to 0 eV": 0.93, "−0.3 to 0 eV": 0.35, "0 to 0.3 eV": 0.25, "0 to 1.5 eV": 0.42}, "shares_at_the_fermi_level_percent": {"Ru 4d": 56, "Al 3p": 24, "Mn 3d": 10, "the rest": 10}, "states_at_the_fermi_level_per_eV_per_atom_of_its_element": {"Mn 3d": 0.23, "Ru 4d": 0.42, "Al 3p": 0.14}}, "ground_state": {"method": "r²SCAN", "program": "our DFT code", "energy_above_hull_meV_per_atom": 0, "magnetic_order": "antiferromagnetic"}, "notes_on_the_results": {"notes": ["Within 1.5 eV of the Fermi level the density of states, per eV and atom and averaged over about 0.1 eV, is highest (1.78) at −1.25 eV. It stays above half of that from −1.93 to −0.78 eV, which reaches beyond those 1.5 eV. Within 1.5 eV of the Fermi level it is lowest (0.24) at +0.25 eV."]}, "run_times": {"this_property": ["Our DFT code, r²SCAN single point with density of states (16 atoms, 405 k-points, 2,312-point k-mesh for the density of states, spin-polarised): 86 s on 16 vCPUs (AMD EPYC)."]}}